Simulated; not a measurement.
{"formula": "Tl3AgU2Te6", "space_group": "C2/m", "property": "orbital make-up of the electronic states", "method": {"name": "r²SCAN+rVV10, with Löwdin's projections of the states", "program": "our DFT code", "known_error": "In our tests on 61 crystals, our DFT code and VASP agreed within 0.05 eV on a centre and 1 point on a share nine times in ten, but another choice of orbitals often changes a share by 10 to 60% of itself, and typically moves a centre by 0.1 eV, or by 0.3 for an early metal's d and 0.7 for a metal's p."}, "notes": ["Our DFT code projects the states on free atoms' orbitals, made orthogonal by Löwdin's method, and our own script averages over energy, so counts and shares are approximate.", "A shell's centre is the mean energy of the middle 80% of its filled states, over all its element's atoms, and its marks are the means around their 10% and 90% points. Its count includes its share of the bonds, so a formally empty shell has one too.", "Energies are from the Fermi level, and states are counted down to −12 eV, or −17 for Tl 6s, Tl 6p, U 6d, Te 5s and Te 5p. A shell may have gaps between its marks, so its centre is a mean and needn't be a level. Weight in a distant band can pull a mark far out, and the centre too.", "In reality the 5f states of U are much changed by spin–orbit coupling and by correlation, which are left out, so their figures are only a rough guide.", "Densities of states are of both spins, and are converged to about 5%, except beside narrow peaks and in dips. Those at the Fermi level are averaged over about 0.1 eV, so beside a steep edge they take in its tail.", "The rest of the states lies in shells that aren't named, such as most elements' outer s, or in no orbital, as between the atoms. Most metals' empty p shells aren't projected on, so their neighbours' counts and shares take in part of that weight.", "The d shell of U is wide enough to take in part of the neighbours' states, so its weight in the filled states and at the Fermi level can be too high.", "These states are calculated without spin–orbit coupling, which would split Te 5p and Tl 6p.", "The remaining notes are on the crystal's structure and ground state.", "A partly filled 5f shell has several states in r²SCAN, and a calculation can end in one that is up to 0.1 eV per atom above the lowest, with another gap and another ranking of the magnetic orders. In our tests, r²SCAN's volumes for metals with moments on uranium ran from 4% too small to 7% too large.", "DFT can miss strong correlation in the 5f bands of uranium, so the real states at the Fermi level may be quite different.", "r²SCAN+rVV10 can give a metal moments that are too large, or that the real one lacks, and can choose the wrong order."], "caution": "The crystal's structure or ground state is in some doubt; see the notes after the results.", "structure": {"cell": {"a": 7.556, "b": 13.12, "c": 8.513, "beta": 106.96}, "sites": [["Tl", "2a", 0, 0, 0], ["Tl", "4g", 0, 0.3351, 0], ["Ag", "2d", 0, 0.5, 0.5], ["U", "4h", 0, 0.1665, 0.5], ["Te", "4i", 0.2344, 0, 0.7111], ["Te", "8j", 0.2421, 0.3293, 0.7186]], "relaxed_in": "r²SCAN+rVV10", "starting_structure": "a calculated one from the Alexandria database"}, "values": {"filled_shells": {"Tl 6s": {"electrons_per_atom": 1.9, "centre_eV": -5.02, "lower_mark_eV": -6.2, "upper_mark_eV": -1.3}, "Tl 6p": {"electrons_per_atom": 1.1, "centre_eV": null, "lower_mark_eV": null, "upper_mark_eV": -1.3}, "Ag 4d": {"electrons_per_atom": 9.9, "centre_eV": -3.8, "lower_mark_eV": -4.1, "upper_mark_eV": -2.6}, "U 6d": {"electrons_per_atom": 2.5, "centre_eV": null, "lower_mark_eV": null, "upper_mark_eV": -1.1}, "U 5f": {"electrons_per_atom": 3.0, "centre_eV": -0.77, "lower_mark_eV": -1.9, "upper_mark_eV": -0.2}, "Te 5s": {"electrons_per_atom": 1.7, "centre_eV": -10.79, "lower_mark_eV": -11.6, "upper_mark_eV": -8.8}, "Te 5p": {"electrons_per_atom": 4.3, "centre_eV": -2.3, "lower_mark_eV": -4.3, "upper_mark_eV": -0.9}}, "states_at_the_fermi_level_per_eV_per_atom": 0.19, "mean_states_per_eV_per_atom_in_ranges_from_the_fermi_level": {"−1.5 to 0 eV": 0.75, "−0.3 to 0 eV": 0.38, "0 to 0.3 eV": 0.21, "0 to 1.5 eV": 0.57}, "shares_at_the_fermi_level_percent": {"U 5f": 75, "Te 5p": 14, "U 6d": 7, "Tl 6p": 2, "Te 5s": 1, "the rest": 1}, "states_at_the_fermi_level_per_eV_per_atom_of_its_element": {"Tl 6s": 0.004, "Tl 6p": 0.014, "Ag 4d": 0.008, "U 6d": 0.079, "U 5f": 0.85, "Te 5s": 0.004, "Te 5p": 0.052}}, "ground_state": {"method": "r²SCAN+rVV10", "program": "our DFT code", "energy_above_hull_meV_per_atom": 46, "magnetic_order": "ferromagnetic", "kind_of_order_is_decided_in_this_method": false}, "notes_on_the_results": {"notes": ["Part of Tl 6p lies far down, among the s bands, which pull its lower mark down to −10.9 eV, and can pull its centre too, which comes out at −4.11 eV, so neither is given as a value.", "Part of U 6d lies far down, among the s bands, which pull its lower mark down to −10.6 eV, and can pull its centre too, which comes out at −3.43 eV, so neither is given as a value.", "Within 1.5 eV of the Fermi level the density of states, per eV and atom and averaged over about 0.1 eV, is highest (1.90) at the upper end of that range. Within 1.5 eV of the Fermi level it is lowest (0.19) at the Fermi level.", "The remaining notes are on the crystal's structure and ground state.", "The ground state's moments on uranium are the spins alone, without the orbital moments that spin–orbit coupling brings. The real moments on uranium, and their order, may be quite different, and in many such metals they vanish.", "The magnetic order is undecided, since the states that were compared may fill their orbitals differently.", "The gap depends on the magnetic order: on the k-points of the final runs in r²SCAN+rVV10, an order with opposed spins at +4.9 meV per U has a gap of about 0.3 eV, where the given order has none.", "The ground state's bands, in r²SCAN+rVV10, touch or overlap only slightly, and that functional can close a real gap."]}, "run_times": {"this_property": ["Our DFT code, r²SCAN+rVV10 single point with density of states (12 atoms, 180 k-points, 968-point k-mesh for the density of states, spin-polarised): 5.5 min on 16 vCPUs (Intel Xeon)."]}}